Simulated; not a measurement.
{"material": "Ia-3 La₂O₃(110) on Im-3m W(110)", "what": "A dielectric film's permittivity, and the inverse capacitance of its ideal interface, calculated in r²SCAN+rVV10", "check_against_measurements": "The interface capacitance from this method failed its check against measurements, so it is only an ideal, abrupt interface's and shouldn't be taken for a real device's. On six measured capacitors it did worse than guessing, being about 60 m²/F too low for two of amorphous Al₂O₃, for which sapphire stood in, and from 7 too low to 9 too high for the others. The permittivities were far better than guessing, but also missed the bars that were set beforehand: the static one through a few crystals with soft modes, and the electronic one narrowly.", "cell": {"method": "Both lattices are from r²SCAN+rVV10 in VASP, and the electrode is strained to fit the film. This is the pair's smallest fit, whose faces needn't be those that would grow. The learned potential PET-MAD, with D3's dispersion, relaxed 32 placings and chose the endings and how the two lie. r²SCAN+rVV10 in our DFT code then relaxed the stack to 0.01 eV/Å, within any symmetry that it nearly had, and with the electrode's last 3 Å held where that potential left it. The DFT runs have no spin. It wasn't searched for unstable modes, and nothing tests whether the two would react.", "film": {"bulk_lattice_lengths_A": [11.335, 11.335, 11.335], "atoms": 140, "thickness_between_outer_atoms_A": 26.4, "plane_at_the_interface_before_relaxing": "4 O and 3 La"}, "electrode": {"bulk_lattice_lengths_A": [3.159, 3.159, 3.159], "atoms": 60, "thickness_between_outer_atoms_A": 8.9, "plane_at_the_interface_before_relaxing": "12 W", "strain_in_the_plane": "+3.6% and +3.6%"}, "shortest_distance_across": "1.86 Å, from the electrode's W to the film's O"}, "definitions": "The permittivity is along the film's normal. For a film of thickness t, 1/C per area is t/(ε ε₀) plus this one interface's inverse capacitance, and a capacitor's other interface adds its own. t counts from where the film would begin if all its atoms had the density of its middle, and each Å by which that plane is moved into the film adds 11.29/ε m²/F. A negative value only means that the film acts thinner than t. The added oxide thickness is the same quantity in Å of SiO₂. The electrode's imperfect screening is included. A small part of that, the Fermi level's rise within its bands, was worked out from its levels outside the program. Here t counts from 1.06 Å above the electrode's highest atom. Our DFT code's own output counts t from the input's dielectric_boundary, midway between the two sides, and lacks that small part, so it prints another value.", "with_relaxed_ions": {"method": "r²SCAN+rVV10, on 3×3 k-points with 0.15 eV of Gaussian smearing. A charged sheet over the film draws in 3×10¹² holes per cm², and the values come from a straight line through the potential's change in the film. The ions relax in its field, at 0 K, with the film free along its normal and in shear but clamped in its plane. Constant forces cancel those that the first relaxation left. Electrons were tried first, with frozen ions, and gave no value.", "program": "Our DFT code (PAW, 500 eV)", "known_error": "The permittivity was a median of 4% from measurements at room temperature, on 39 crystals, but four of the five measured above 30 came out 18 to 110% too high. The inverse capacitance failed its check, and in trials on about 40 stacks a thicker film, a tighter relaxation or an electrode's finer k-mesh moved it by up to 0.8 m²/F, but for one that then fell into another structure.", "warnings": ["Some of these results are doubtful; see the notes after them."], "errors_from_the_lines_bend_and_any_leak_alone": {"permittivity": 0.2, "inverse_capacitance_m2_per_F": 0.1}, "static_permittivity": 16.9, "inverse_interface_capacitance_m2_per_F": -0.6, "added_oxide_thickness_A": -0.2, "notes_on_the_results": {"warnings": ["The gate stack's results may be far off because 0.3% of the carriers leaked into the film. Try fewer carriers or a smaller smearing width. If the film atoms closest to the channel are conducting, move dielectric_boundary past them.", "The gate stack's results may be inaccurate because the permittivity varies by 1.2% near the middle of the film. Use a thicker film of one material."]}}, "with_frozen_ions": {"method": "r²SCAN+rVV10, on 3×3 k-points with 0.15 eV of Gaussian smearing. A charged sheet over the film draws in 3×10¹² holes per cm², and the values come from a straight line through the potential's change in the film. The ions are frozen. Electrons were tried first, with frozen ions, and gave no value.", "program": "Our DFT code (PAW, 500 eV)", "known_error": "The permittivity was 5% too high on average, against 36 measured crystals. This inverse capacitance wasn't compared with measurements. A k-mesh twice as fine moved it by up to 0.3 m²/F on ten electrodes. VASP repeated it within 0.5 on five of the six stacks that had a value in both codes.", "warnings": ["Some of these results are doubtful; see the notes after them."], "errors_from_the_lines_bend_and_any_leak_alone": {"permittivity": 0.009, "inverse_capacitance_m2_per_F": 0.09}, "electronic_permittivity": 4.07, "inverse_interface_capacitance_m2_per_F": -2.9, "added_oxide_thickness_A": -1.0, "notes_on_the_results": {"warnings": ["The gate stack's results may be far off because 0.3% of the carriers leaked into the film. Try fewer carriers or a smaller smearing width. If the film atoms closest to the channel are conducting, move dielectric_boundary past them."]}}, "bulk_crystal": {"method": "The dielectric response of the film's bulk crystal in r²SCAN+rVV10, along the film's normal, at 0 K and in a fixed cell", "program": "our DFT code", "known_error": "Against measurements, the electronic value was 5% too high on average (41 crystals). The static one was a median of 5% off (43), but up to 60% too high where a mode is soft, and over three times too high in rutile.", "pressure_at_this_lattice_GPa": 0.3, "static_permittivity": 16.6, "electronic_permittivity": 4.03}, "structure": {"about": "As relaxed above. The first 140 atoms are the film's.", "cell_in_the_plane_A": [[9.816, 0.0], [-3.272, 9.255]], "symbols": "La O O O La La O O O La O La O O La La O O La O La O O O La La O O O La O La O O La La O O La O La O O O La La O O O La O La O O La La O O La O La O O O La La O O O La O La O O La La O O La O La O O O La La O O O La O La O O La La O O La O La O O O La La O O O La O La O O La La O O La O La O O O La La O O O La O La O O La La O O La O W W W W W W W W W W W W W W W W W W W W W W W W W W W W W W W W W W W W W W W W W W W W W W W W W W W W W W W W W W W W", "positions_A": "8.39 0.88 43.17; 2.56 3.84 43.07; -0.99 5.48 43.14; 0.90 0.80 43.00; -1.87 7.72 42.96; 4.69 3.11 42.94; 0.36 8.03 42.67; 5.44 7.99 42.79; 6.09 1.26 42.86; 1.30 5.82 42.77; 5.70 4.47 41.43; 1.46 2.36 41.40; 8.76 2.16 41.31; 2.68 6.96 41.14; 1.67 9.15 41.15; 8.13 4.54 41.11; 3.86 2.11 41.05; -2.29 6.89 40.83; 5.03 6.73 40.83; 0.71 4.66 40.81; 5.08 3.24 39.26; 0.55 8.02 39.21; 1.05 1.28 39.24; 5.99 0.95 39.12; 8.36 1.34 39.06; 1.79 5.98 39.05; 5.47 8.23 38.99; 7.40 3.65 38.92; 4.14 5.43 38.90; -1.83 8.17 38.85; 0.87 4.54 37.36; 4.71 0.05 37.30; 4.04 2.46 37.27; 7.32 6.58 37.16; 1.62 2.24 37.07; 4.90 6.86 37.06; 2.47 7.15 36.97; 9.02 2.01 36.85; -1.47 4.42 36.83; 2.35 -0.06 36.77; 1.81 5.57 35.28; 5.63 8.28 35.21; 5.63 0.81 35.19; 4.30 5.50 35.12; 4.70 3.12 35.05; -1.84 7.76 35.06; 7.08 3.54 34.99; 2.21 3.23 34.91; -0.57 5.72 34.90; 7.98 1.21 34.82; -0.80 9.11 33.35; 4.71 6.99 33.28; 2.21 6.82 33.26; -0.57 2.37 33.14; -1.65 4.55 33.05; 4.90 -0.08 33.04; 7.08 6.73 32.96; 4.30 2.28 32.83; 1.81 2.11 32.82; 7.32 -0.01 32.74; -1.46 7.89 31.27; 7.08 3.38 31.20; 4.30 5.86 31.18; -0.56 5.56 31.11; 1.81 5.97 31.03; 8.35 1.34 31.04; 2.22 3.60 30.97; 0.88 8.29 30.89; 0.88 0.82 30.88; 4.71 3.52 30.80; 4.15 9.17 29.33; 7.98 4.68 29.26; -2.50 7.08 29.26; 4.04 1.94 29.11; 4.89 6.86 29.04; 1.62 2.24 29.03; -0.80 2.53 28.94; 2.47 6.64 28.81; 1.81 9.04 28.79; 5.63 4.56 28.72; 8.35 0.94 27.25; 2.37 3.66 27.18; -0.89 5.43 27.18; 1.03 0.87 27.10; -1.83 7.75 27.05; 4.71 3.12 27.01; 0.54 8.17 26.93; 5.49 7.85 26.90; 5.98 1.09 26.86; 1.44 5.85 26.78; 5.76 4.45 25.30; 1.43 2.38 25.26; 8.74 2.18 25.22; 2.72 7.00 25.10; 4.91 -0.07 24.99; -1.64 4.54 25.03; 3.81 2.11 24.89; -2.24 6.88 24.86; 5.08 6.71 24.82; 0.78 4.63 24.69; 5.10 3.25 23.21; 0.59 8.02 23.14; 1.00 1.25 23.22; 5.98 0.93 23.02; 8.36 1.33 22.98; 1.82 5.99 22.98; 5.50 8.21 23.00; 7.46 3.66 22.84; 4.15 5.43 22.88; -1.82 8.16 22.86; 0.92 4.59 21.27; 4.72 0.06 21.14; 4.14 2.46 21.12; 7.40 6.59 21.12; 1.68 2.27 21.10; 4.94 6.85 21.06; 2.50 7.16 20.80; -0.72 2.02 20.76; -1.41 4.45 20.80; 2.31 -0.05 20.91; 1.94 5.51 19.13; 5.69 8.21 19.25; 5.93 0.88 19.14; 4.42 5.38 19.23; 4.81 3.08 18.90; -1.69 7.92 19.10; 7.23 3.56 18.86; 2.07 3.19 18.96; -0.46 5.89 18.83; 8.17 1.15 18.67; 3.13 0.26 18.27; 4.99 6.83 17.33; 2.68 6.68 16.94; -0.49 2.28 16.82; -1.29 4.44 17.15; 1.83 8.84 17.25; -2.71 8.40 16.78; 3.73 3.48 16.74; 1.88 1.83 17.07; 4.23 9.01 16.72; 4.31 9.07 6.00; 4.86 7.52 8.08; 4.32 9.07 10.27; 4.87 7.56 12.50; 4.29 9.15 14.76; -2.78 8.30 6.00; -2.23 6.75 8.08; -2.79 8.31 10.27; -2.23 6.74 12.40; -2.69 8.25 14.92; -0.05 7.53 6.00; 0.50 5.98 8.08; -0.04 7.52 10.25; 0.53 6.01 12.43; -0.04 7.54 14.48; 2.67 6.76 6.00; 3.23 5.21 8.08; 2.70 6.75 10.28; 3.23 5.22 12.43; 2.65 6.67 14.73; 5.40 5.98 6.00; 5.95 4.44 8.08; 5.41 5.99 10.26; 5.90 4.42 12.43; 5.41 5.91 14.46; -1.69 5.21 6.00; -1.14 3.67 8.08; -1.69 5.21 10.27; -1.14 3.65 12.42; -1.72 5.27 14.44; 1.04 4.44 6.00; 1.59 2.90 8.08; 1.04 4.44 10.25; 1.61 2.92 12.43; 1.06 4.51 14.45; 3.77 3.67 6.00; 4.32 2.13 8.08; 3.77 3.68 10.26; 4.32 2.13 12.40; 3.81 3.64 14.88; 6.49 2.90 6.00; 7.04 1.35 8.08; 6.50 2.89 10.25; 7.06 1.39 12.44; 6.47 2.92 14.50; -0.60 2.13 6.00; -0.05 0.58 8.08; -0.58 2.12 10.28; -0.09 0.57 12.48; -0.63 2.16 14.68; 2.13 1.36 6.00; -0.59 9.07 8.08; 2.13 1.35 10.26; -0.63 9.03 12.41; 2.13 1.30 14.38; 4.86 0.59 6.00; 2.13 8.30 8.08; 4.86 0.58 10.27; 2.19 8.29 12.47; 4.86 0.63 14.45"}, "run_times": ["structure search with the learned potential PET-MAD and D3 (200 atoms): 365 s on 16 vCPUs (AMD EPYC).", "r²SCAN+rVV10 relaxation of the stack in our DFT code (200 atoms): 2,511 s on 32 vCPUs (AMD EPYC).", "r²SCAN+rVV10 gating of the stack with frozen ions in our DFT code, 2 runs (200 atoms): 825 to 1,332 s each on 60 vCPUs (AMD EPYC, Intel Xeon).", "r²SCAN+rVV10 gating of the stack with relaxed ions in our DFT code (200 atoms): 5,825 s on 60 vCPUs (Intel Xeon).", "r²SCAN+rVV10 dielectric response of the bulk crystal in our DFT code (40 atoms): 202 s on 32 vCPUs (AMD EPYC)."]}